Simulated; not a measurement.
{"formula": "Zr5MnFe4", "space_group": "P4/mmm", "property": "relaxed structure and formation energy", "method": {"name": "r²SCAN", "program": "dft", "known_error": "On magnetic metals in our tests, it missed measured formation enthalpies by 0.08 eV per atom and volumes by 2% on average. Its competing phases and elements may have used any of our builds. Put on one zero, their energies agreed within 0.13 meV per atom in nine of ten, but about one magnetic run in fifty ended in another state."}, "notes": ["A learned potential took the relaxation's first steps, and DFT finished it. No distortion of lower symmetry was looked for, except any that an order of spins or orbitals brings, so the crystal may be unstable against one.", "The hull is built from a list of measured and predicted phases of these elements, in the same method. Most of those were relaxed by a learned potential and then loosely by DFT, which in a few left the potential's cell as it was.", "In our tests the cohesive energies of 22 transition metals missed by 0.4 eV per atom on average, and a compound carries its elements' errors in proportion.", "The states at the Fermi level are averaged over about 0.1 eV.", "A label such as Zr1 counts that element's sites, in the structure's order.", "The formation energy is relative to ω-Zr (lower in r²SCAN than its usual form), antiferromagnetic δ-Mn (lower in r²SCAN than its usual form) and ferromagnetic bcc Fe.", "Our list of phases has no other structure of this formula, so none was compared.", "r²SCAN puts the magnetic metals Cr, Fe and Co too low in energy beside many of their compounds, so one that has been made can seem unstable, most of all where that element is among its competing phases. In our tests, the formation energies of CoSb, Co₂P, Zr₂Co, HfCo₂, FeGe, FeSi and Cr₃Si lay about 0.1 to 0.2 eV per atom above measured ones, but those of Pt's alloys with Cr or Fe (CrPt₃, FePt, FePt₃ and Fe₃Pt) lay about as far below.", "r²SCAN can give a metal moments that are too large, or that the real one lacks, and can choose the wrong order."], "caution": "Some of these results are doubtful; see the notes after them.", "structure": {"cell": {"a": 3.196, "c": 16.423}, "sites": [["Zr", "1a", 0, 0, 0], ["Zr", "2g", 0, 0, 0.1938], ["Zr", "2g", 0, 0, 0.387], ["Mn", "1d", 0.5, 0.5, 0.5], ["Fe", "2h", 0.5, 0.5, 0.098], ["Fe", "2h", 0.5, 0.5, 0.2946]], "relaxed_in": "r²SCAN", "before_relaxation": {"source": "a guess, made by putting other elements into a known structure and scaling its cell", "space_group": "P4/mmm", "cell": {"a": 3.167, "c": 15.834}, "sites": [["Zr", "1a", 0, 0, 0], ["Zr", "2g", 0, 0, 0.1981], ["Zr", "2g", 0, 0, 0.3964], ["Mn", "1d", 0.5, 0.5, 0.5], ["Fe", "2h", 0.5, 0.5, 0.098], ["Fe", "2h", 0.5, 0.5, 0.2939]]}}, "values": {"formation_energy_eV_per_atom": -0.024, "energy_above_hull_meV_per_atom": 121, "cohesive_energy_eV_per_atom": 5.06, "band_gap_eV": 0.0, "states_at_fermi_level_per_eV_per_atom": 0.62, "unenhanced_sommerfeld_coefficient_mJ_per_K2_per_mol_of_atoms": 1.46, "density_g_per_cm3": 7.27, "volume_Å3_per_atom": 16.78, "magnetic_order": "antiferromagnetic", "kind_of_order_is_decided_in_this_method": false, "net_moment_μB_per_formula_unit": 0.0, "dimensions_of_bonding": 3, "is_polar": false, "nearest_neighbours_Å": {"Zr–Fe": 2.72, "Zr–Mn": 2.92}, "neighbours": {"Zr1": "8 Fe at 2.77 Å and 6 Zr (2 at 3.18 and 4 at 3.20 Å)", "Zr2": "8 Fe (4 at 2.75 and 4 at 2.80 Å) and 6 Zr (1 at 3.17, 1 at 3.18 and 4 at 3.20 Å)", "Zr3": "4 Fe at 2.72 Å, 4 Mn at 2.92 Å and 6 Zr (1 at 3.17, 4 at 3.20 and 1 at 3.71 Å)", "Mn": "8 Zr at 2.92 Å and 4 Mn at 3.20 Å", "Fe1": "8 Zr (4 at 2.75 and 4 at 2.77 Å) and 6 Fe (4 at 3.20, 1 at 3.22 and 1 at 3.23 Å)", "Fe2": "8 Zr (4 at 2.72 and 4 at 2.80 Å) and 5 Fe (4 at 3.20 and 1 at 3.23 Å)"}, "shortest_distances_of_other_pairs_Å": {"Mn–Fe": 3.37}, "lowest_mixture_of_other_formulas": [{"formula": "ZrFe2", "space_group": "Fd-3m", "share_of_atoms": 0.6, "formation_energy_eV_per_atom": -0.199, "structure_is_from": "the Materials Project"}, {"formula": "Zr", "share_of_atoms": 0.25}, {"formula": "ZrMn2", "space_group": "P6_3/mmc", "share_of_atoms": 0.15, "formation_energy_eV_per_atom": -0.171, "structure_is_from": "the Materials Project"}], "energy_above_that_mixture_meV_per_atom": 121}, "notes_on_the_results": {"notes": ["The magnetic order is undecided, since the lowest states are too close to rank with confidence.", "In its magnetic order, a distortion strains the crystal by up to 1.3%, which is averaged out in the structure that is given."]}, "run_times": {"relaxation_and_ground_state": ["The learned potential PET-OMat, first guess at the structure, which DFT may not use (10 atoms): 6 s on 4 vCPUs (AMD EPYC).", "r²SCAN single point, 3 runs (10 atoms, spin-polarised): from 22 s (50 k-points) to 46 s (256 k-points, light settings) on 4 vCPUs (AMD EPYC), summing to 1.8 min.", "r²SCAN single point, 2 runs (20 atoms, 128 k-points, spin-polarised, light settings): 24 s each on 16 vCPUs (AMD EPYC).", "r²SCAN relaxation, 9 runs (spin-polarised): from 23 s (10 atoms, 512 k-points, 5 steps) to 4.0 min (40 atoms, 128 k-points, 5 steps) on 16 vCPUs (AMD EPYC), summing to 11 min.", "r²SCAN single point, 11 runs (spin-polarised): from 16 s (10 atoms, 162 k-points, light settings) to 57 s (10 atoms, 512 k-points) on 4 vCPUs (AMD EPYC), summing to 5.3 min.", "r²SCAN single point, 24 runs (spin-polarised): from 15 s (20 atoms, 128 k-points, light settings) to 2.1 min (40 atoms, 128 k-points) on 16 vCPUs (AMD EPYC), summing to 12 min.", "r²SCAN single point with band energies (20 atoms, 256 k-points, bands at 156 k-points, spin-polarised): 1.7 min on 16 vCPUs (AMD EPYC).", "Together these used 7.2 vCPU-hours."]}}